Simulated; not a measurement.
{"formula": "Sc11Ir4Sn9", "space_group": "Cmmm", "property": "relaxed structure and formation energy", "method": {"name": "r²SCAN", "program": "dft", "known_error": "On alloys and other crystals with few anions or none in our tests, it missed measured formation enthalpies by 0.05 eV per atom and volumes by 1.5% on average. Its competing phases and elements may have used any of our builds. Put on one zero, their energies agreed within 0.13 meV per atom in nine of ten, but about one magnetic run in fifty ended in another state."}, "notes": ["A learned potential took the relaxation's first steps, and DFT finished it. No distortion of lower symmetry was looked for, except any that an order of spins or orbitals brings, so the crystal may be unstable against one.", "The values with spin–orbit coupling rest on a further run, with no atom moved and the spins started along c. All the others leave it out.", "The hull is built from a list of measured and predicted phases of these elements, in the same method. Most of those were relaxed by a learned potential and then loosely by DFT, which in a few left the potential's cell as it was.", "In our tests the cohesive energies of 22 transition metals missed by 0.4 eV per atom on average, and a compound carries its elements' errors in proportion.", "The states at the Fermi level are averaged over about 0.1 eV.", "A label such as Sc1 counts that element's sites, in the structure's order.", "The formation energy is relative to hcp Sc (ferromagnetic in r²SCAN, unlike the real metal; the moments lower that metal by about 40 meV per Sc atom), fcc Ir and grey Sn.", "Our list of phases has no other structure of this formula, so none was compared.", "r²SCAN puts grey tin, the reference for Sn, about 0.1 eV per atom too far below white tin, the metal (against the real difference in Mehl et al., arXiv:2010.07168). So a metal's formation energy can be about 0.1 eV too high for each Sn atom, as our fit to measured intermetallics also finds, with a wide scatter. That changes its energy above the hull only where elemental Sn is a competing phase.", "r²SCAN can give a metal moments that are too large, or that the real one lacks, and can choose the wrong order."], "caution": "Some of these results are doubtful; see the notes after them.", "structure": {"cell": {"a": 13.94, "b": 21.069, "c": 3.397}, "sites": [["Sc", "2a", 0, 0, 0], ["Sc", "4g", 0.3137, 0, 0], ["Sc", "4i", 0, 0.1553, 0], ["Sc", "4i", 0, 0.3763, 0], ["Sc", "8p", 0.2413, 0.1721, 0], ["Ir", "8q", 0.1562, 0.3967, 0.5], ["Sn", "2c", 0.5, 0, 0.5], ["Sn", "8q", 0.108, 0.2626, 0.5], ["Sn", "8q", 0.1451, 0.0736, 0.5]], "relaxed_in": "r²SCAN", "before_relaxation": {"source": "a calculated one from the Alexandria database", "space_group": "Cmmm", "cell": {"a": 13.986, "b": 21.035, "c": 3.438}, "sites": [["Sc", "2a", 0, 0, 0], ["Sc", "4g", 0.3133, 0, 0], ["Sc", "4i", 0, 0.1573, 0], ["Sc", "4i", 0, 0.3756, 0], ["Sc", "8p", 0.2432, 0.1716, 0], ["Ir", "8q", 0.1553, 0.3969, 0.5], ["Sn", "2c", 0.5, 0, 0.5], ["Sn", "8q", 0.1088, 0.2617, 0.5], ["Sn", "8q", 0.1441, 0.0741, 0.5]]}}, "values": {"formation_energy_eV_per_atom": -0.767, "energy_above_hull_meV_per_atom": 42, "cohesive_energy_eV_per_atom": 5.02, "band_gap_eV": 0.0, "states_at_fermi_level_per_eV_per_atom": 0.45, "unenhanced_sommerfeld_coefficient_mJ_per_K2_per_mol_of_atoms": 1.07, "density_g_per_cm3": 7.76, "volume_Å3_per_atom": 20.78, "magnetic_order": "antiferromagnetic", "kind_of_order_is_decided_in_this_method": false, "net_moment_μB_per_formula_unit": 0.0, "formation_energy_with_spin_orbit_eV_per_atom": -0.76, "band_gap_with_spin_orbit_eV": 0.0, "states_at_fermi_level_with_spin_orbit_per_eV_per_atom": 0.46, "dimensions_of_bonding": 3, "is_polar": false, "nearest_neighbours_Å": {"Sc–Ir": 2.65, "Ir–Sn": 2.84, "Sc–Sn": 3.0}, "neighbours": {"Sc1": "8 Sn at 3.06 Å and 4 Sc (2 at 3.27 and 2 at 3.40 Å) [cuboctahedron]", "Sc2 and Sc4": "4 Ir at 2.79 to 2.80 Å, 6 Sn at 3.10 to 3.30 Å and 6 Sc at 3.40 to 3.76 Å", "Sc3": "8 Sn (4 at 3.15 and 4 at 3.20 Å) and 5 Sc (1 at 3.27, 2 at 3.38 and 2 at 3.40 Å)", "Sc5": "2 Ir at 2.65 Å (80° apart), 6 Sn (2 at 3.00, 2 at 3.03 and 2 at 3.16 Å) and 4 Sc (1 at 3.29, 1 at 3.38 and 2 at 3.40 Å)", "Ir": "6 Sc (2 at 2.65, 2 at 2.79 and 2 at 2.80 Å) and 3 Sn (1 at 2.84, 1 at 2.90 and 1 at 3.08 Å)", "Sn1": "4 Ir at 3.08 Å, 8 Sc (4 at 3.10 and 4 at 3.11 Å) and 2 Sn at 3.40 Å", "Sn2": "1 Ir at 2.90 Å, 3 Sn (1 at 3.01 and 2 at 3.40 Å) and 8 Sc at 3.03 to 3.30 Å [distorted anticuboctahedron]", "Sn3": "1 Ir at 2.84 Å, 8 Sc at 3.00 to 3.29 Å and 3 Sn (1 at 3.10 and 2 at 3.40 Å) [distorted anticuboctahedron]"}, "shortest_distances_of_other_pairs_Å": {"Ir–Ir": 3.4}, "lowest_mixture_of_other_formulas": [{"formula": "Sc6Sn5", "space_group": "Ibam", "share_of_atoms": 0.535, "formation_energy_eV_per_atom": -0.729, "structure_is_from": "the Materials Project"}, {"formula": "ScIrSn", "space_group": "P-62m", "share_of_atoms": 0.396, "formation_energy_eV_per_atom": -0.862, "structure_is_by_analogy": true}, {"formula": "ScIr", "space_group": "Pm-3m", "share_of_atoms": 0.069, "formation_energy_eV_per_atom": -1.122, "structure_is_from": "the Materials Project"}], "energy_above_that_mixture_meV_per_atom": 42}, "notes_on_the_results": {"notes": ["The relaxed crystal is itself among the listed phases, one from Alexandria.", "The magnetic order is undecided, since the lowest states are too close to rank with confidence."]}, "run_times": {"relaxation_and_ground_state": ["The learned potential PET-MAD, first guess at the structure, which DFT may not use (24 atoms): 14 s on 4 vCPUs (AMD EPYC).", "r²SCAN single point, 20 runs: from 31 s (24 atoms, 64 k-points, light settings) to 8.0 min (24 atoms, 64 k-points, spin-polarised, light settings) on 4 vCPUs, summing to 51 min.", "r²SCAN relaxation (24 atoms, 99 k-points, spin-polarised, 6 steps): 6 s on one H100 GPU.", "r²SCAN relaxation, 2 runs (spin-polarised): 56 s (24 atoms, 192 k-points, 5 steps) and 2.8 min (48 atoms, 96 k-points, 4 steps) on 16 vCPUs (AMD EPYC).", "r²SCAN single point with band energies (48 atoms, 96 k-points, bands at 72 k-points, spin-polarised): 3.6 min on 16 vCPUs (AMD EPYC).", "r²SCAN single point with density of states (48 atoms, 24 k-points, 192-point k-mesh for the density of states, spin-polarised): 1.7 min on 16 vCPUs (AMD EPYC).", "r²SCAN+SOC single point with density of states (48 atoms, 24 k-points, 192-point k-mesh for the density of states): 10 min on 16 vCPUs (AMD EPYC).", "Together these used 8.5 vCPU-hours and 6 s of an H100."]}}